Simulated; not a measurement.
{"material": "amorphous Si₀.₇Y₀.₃O₁.₈₅ on GaAs", "family": "amorphous insulators on silicon, germanium and other cubic channels", "design": {"channel": "GaAs", "host": "Si", "guest": "Y", "share": 0.3, "nitrogen": 0}, "what": "one cell of amorphous Si₀.₇Y₀.₃O₁.₈₅", "formula": "Y12O74Si28", "method": "Quenched from the melt with the learned potential PET-MAD, which also gave the vibrations, and relaxed with its cell in r²SCAN (our DFT code). The gap with vibrations is from one snapshot, so its difference from the gap at rest is noisy. A gap is at Γ. It passes over one filled level for every 20 anions, and up to as many empty ones that are spread over fewer than ten atoms. The optical permittivity is from r²SCAN in VASP.", "check_against_measurements": {"summary": "This method failed its check, against internal photoemission from one group on 12 channels and photoemission from seven groups on silicon. Between channels, a change in the insulator's conduction edge over the channel's valence edge was 0.68 eV off (root mean square), where 0.5 was allowed and predicting no change gives 0.70. A change of insulator was 0.69 eV off for electrons, against 0.64, and 0.87 for holes, against 0.92. Without silica, both were about twice as far off as predicting no change. Against internal photoemission, the conduction edges of insulators other than silica lay 0.5 eV too low on silicon, on average, and 0.5 eV too high on germanium. Barriers for holes were 0.7 eV too high on average, and Al₂O₃'s and HfO₂'s on silicon 0.9 to 2.3 eV too high. Nine of the alloy channels weren't compared, SiGe among them. The channel's gap, which the barrier for electrons subtracts, is unchecked, as are the density, the permittivity and the bonds.", "properties": {}}, "caveats": ["By our own rule, a cell is partly crystallised if its cations' strongest Bragg peak is over half a perfect crystal's. Glassy ones have 0.15 to 0.4 of it, and some lie between.", "The hybrid's gaps of these glasses can miss those of real films by about 2 eV either way. Silica's is 9.9 eV against a measured 8.9 (Afanas'ev and Stesmans, 2000)."], "quench_ps": 13.8, "partly_crystallised": false, "density_g_cm3": 3.129, "optical_permittivity_zz": 2.602, "gap_ev": {"r2scan": 4.845, "hse06": 5.959, "dielectric_dependent_pbe0": 8.044, "dielectric_dependent_pbe0_with_vibrations": 7.554}, "cations": {"Si": {"anions_around": 4.036, "median_bond_angstrom": 1.626}, "Y": {"anions_around": 6.583, "median_bond_angstrom": 2.326}}, "largest_force_left_ev_angstrom": 0.051, "structure_from_learned_potential": {"lattice_angstrom": [[11.78, 0.0, 0.0], [0.0, 11.78, 0.0], [0.0, 0.0, 11.78]], "sites_fractional": [["Y", 0.3678, 0.2716, 0.8607], ["Si", 0.5056, 0.7697, 0.1613], ["Si", 0.6647, 0.6717, 0.8414], ["Si", 0.7672, 0.2497, 0.242], ["Si", 0.2677, 0.9972, 0.734], ["O", 0.5392, 0.6736, 0.5137], ["O", 0.7304, 0.3252, 0.3527], ["O", 0.7411, 0.4052, 0.9825], ["Si", 0.0559, 0.3819, 0.8147], ["O", 0.2374, 0.2895, 0.5843], ["O", 0.2193, 0.7746, 0.2428], ["O", 0.4651, 0.2836, 0.7146], ["Si", 0.236, 0.7879, 0.3762], ["O", 0.065, 0.1283, 0.1263], ["O", 0.5908, 0.4964, 0.1394], ["O", 0.0392, 0.0951, 0.916], ["O", 0.2045, 0.8817, 0.7776], ["O", 0.1786, 0.6744, 0.4368], ["O", 0.6456, 0.2521, 0.1694], ["Si", 0.1765, 0.1727, 0.5562], ["O", 0.9422, 0.3547, 0.887], ["Y", 0.7674, 0.3235, 0.5391], ["Si", 0.4598, 0.6733, 0.4006], ["Si", 0.3158, 0.3159, 0.2802], ["O", 0.2075, 0.0607, 0.6302], ["O", 0.2467, 0.5293, 0.6856], ["Y", 0.289, 0.4481, 0.5206], ["O", 0.8073, 0.7309, 0.2554], ["O", 0.1161, 0.4977, 0.8609], ["Si", 0.1545, 0.4812, 0.2025], ["O", 0.009, 0.0444, 0.363], ["Y", 0.6901, 0.961, 0.9541], ["Si", 0.8747, 0.0454, 0.3773], ["O", 0.3373, 0.4561, 0.8878], ["O", 0.0289, 0.3929, 0.6807], ["O", 0.3661, 0.7723, 0.4176], ["O", 0.7575, 0.7343, 0.4808], ["Y", 0.8157, 0.6681, 0.6389], ["O", 0.8638, 0.3096, 0.1703], ["Y", 0.4194, 0.4961, 0.0582], ["O", 0.7991, 0.6668, 0.8327], ["Si", 0.9913, 0.4973, 0.6021], ["O", 0.3991, 0.967, 0.7281], ["Si", 0.5124, 0.6261, 0.6397], ["Si", 0.1559, 0.162, 0.9033], ["O", 0.9614, 0.8758, 0.8659], ["O", 0.8041, 0.1214, 0.2859], ["O", 0.5244, 0.7052, 0.2819], ["O", 0.4946, 0.3092, 0.9941], ["Si", 0.2089, 0.1116, 0.1383], ["Si", 0.1452, 0.0216, 0.3634], ["O", 0.9163, 0.8185, 0.6719], ["O", 0.0014, 0.616, 0.668], ["O", 0.407, 0.3785, 0.1973], ["O", 0.2249, 0.202, 0.0141], ["O", 0.9616, 0.7099, 0.4074], ["Si", 0.432, 0.9957, 0.0808], ["O", 0.8573, 0.4843, 0.5695], ["O", 0.1951, 0.0128, 0.2397], ["O", 0.199, 0.13, 0.428], ["O", 0.1479, 0.2786, 0.8271], ["O", 0.2128, 0.4088, 0.3073], ["O", 0.6076, 0.5792, 0.9335], ["O", 0.2694, 0.2065, 0.2191], ["O", 0.9589, 0.0278, 0.6945], ["O", 0.8506, 0.0543, 0.0272], ["O", 0.387, 0.3113, 0.3969], ["O", 0.0386, 0.1913, 0.5687], ["Si", 0.8899, 0.924, 0.753], ["Si", 0.6762, 0.5124, 0.035], ["Si", 0.5474, 0.3686, 0.65], ["O", 0.6344, 0.6282, 0.7081], ["O", 0.7677, 0.9647, 0.7931], ["O", 0.4206, 0.5413, 0.3928], ["O", 0.6064, 0.7925, 0.864], ["O", 0.8386, 0.913, 0.3739], ["O", 0.2971, 0.0149, 0.0677], ["Si", 0.7644, 0.7261, 0.1285], ["Y", 0.0833, 0.7421, 0.7826], ["Si", 0.2478, 0.5394, 0.8211], ["Y", 0.9215, 0.4335, 0.0604], ["O", 0.8344, 0.8084, 0.0411], ["O", 0.4204, 0.7047, 0.0726], ["O", 0.6372, 0.7755, 0.1094], ["O", 0.027, 0.9233, 0.07], ["O", 0.6718, 0.368, 0.7129], ["O", 0.8456, 0.1082, 0.5012], ["O", 0.8443, 0.2212, 0.6823], ["O", 0.0871, 0.4077, 0.1137], ["O", 0.4241, 0.6965, 0.7091], ["O", 0.2497, 0.5531, 0.1316], ["Si", 0.573, 0.2126, 0.056], ["Si", 0.0611, 0.6172, 0.3959], ["Si", 0.9645, 0.8277, 0.9958], ["Y", 0.5422, 0.396, 0.3304], ["O", 0.1767, 0.9014, 0.4263], ["O", 0.4773, 0.4902, 0.6341], ["O", 0.4941, 0.1143, 0.1127], ["O", 0.2518, 0.6689, 0.8753], ["O", 0.7831, 0.5943, 0.0831], ["O", 0.5858, 0.3443, 0.5187], ["O", 0.2584, 0.098, 0.8345], ["Si", 0.8387, 0.7749, 0.3836], ["Si", 0.9848, 0.0562, 0.0421], ["O", 0.0648, 0.5687, 0.2664], ["O", 0.4622, 0.8993, 0.1779], ["Si", 0.9258, 0.1327, 0.6157], ["Y", 0.7647, 0.2751, 0.8479], ["Y", 0.2215, 0.726, 0.0759], ["Y", 0.4173, 0.8229, 0.8343], ["O", 0.0617, 0.5045, 0.4819], ["O", 0.6521, 0.1585, 0.9543], ["O", 0.4919, 0.9511, 0.9659], ["O", 0.0465, 0.7192, 0.9853]]}, "structure_after_r2scan": {"lattice_angstrom": [[12.198, 0.247, -0.276], [0.247, 11.247, -0.061], [-0.276, -0.061, 11.76]], "sites_fractional": [["Y", 0.3716, 0.267, 0.8572], ["Si", 0.5181, 0.7658, 0.1732], ["Si", 0.6719, 0.6492, 0.8454], ["Si", 0.7588, 0.2551, 0.2561], ["Si", 0.2705, 0.9888, 0.7185], ["O", 0.5563, 0.6566, 0.5245], ["O", 0.7171, 0.3208, 0.3702], ["O", 0.7329, 0.3823, 0.9894], ["Si", 0.0569, 0.4095, 0.8125], ["O", 0.2311, 0.2955, 0.5745], ["O", 0.2574, 0.7659, 0.2561], ["O", 0.4655, 0.255, 0.7163], ["Si", 0.2547, 0.7821, 0.3897], ["O", 0.0787, 0.1388, 0.1104], ["O", 0.5883, 0.4924, 0.143], ["O", 0.0535, 0.0943, 0.8963], ["O", 0.1808, 0.891, 0.7421], ["O", 0.1938, 0.6655, 0.442], ["O", 0.6381, 0.2504, 0.1818], ["Si", 0.1844, 0.1676, 0.5509], ["O", 0.946, 0.3905, 0.8729], ["Y", 0.7656, 0.3155, 0.5532], ["Si", 0.4719, 0.6696, 0.4119], ["Si", 0.3146, 0.3125, 0.2776], ["O", 0.2602, 0.0551, 0.5976], ["O", 0.2499, 0.5472, 0.6841], ["Y", 0.2888, 0.4564, 0.5179], ["O", 0.8346, 0.7486, 0.2424], ["O", 0.1225, 0.5319, 0.8512], ["Si", 0.1547, 0.4947, 0.1905], ["O", 0.0007, 0.0165, 0.339], ["Y", 0.6701, 0.9397, 0.9534], ["Si", 0.8777, 0.0446, 0.3759], ["O", 0.3397, 0.4591, 0.8867], ["O", 0.0428, 0.415, 0.675], ["O", 0.3793, 0.771, 0.4441], ["O", 0.7817, 0.6981, 0.4533], ["Y", 0.7873, 0.6679, 0.6326], ["O", 0.8514, 0.3285, 0.2065], ["Y", 0.4191, 0.4946, 0.0645], ["O", 0.7996, 0.6413, 0.8358], ["Si", 0.9829, 0.5149, 0.595], ["O", 0.3922, 0.9426, 0.7516], ["Si", 0.5164, 0.6052, 0.6455], ["Si", 0.1628, 0.1674, 0.8892], ["O", 0.9309, 0.8534, 0.8408], ["O", 0.7998, 0.1163, 0.2828], ["O", 0.5328, 0.7023, 0.2962], ["O", 0.4951, 0.3094, 0.9935], ["Si", 0.2135, 0.1024, 0.1314], ["Si", 0.1338, 0.0145, 0.3516], ["O", 0.7717, 0.8503, 0.6757], ["O", 0.98, 0.6467, 0.6558], ["O", 0.4054, 0.3701, 0.1997], ["O", 0.2387, 0.1827, 0.0049], ["O", 0.985, 0.7417, 0.4032], ["Si", 0.4348, 0.9905, 0.0907], ["O", 0.8558, 0.4795, 0.5724], ["O", 0.1832, 0.0006, 0.2288], ["O", 0.1627, 0.1377, 0.4164], ["O", 0.1502, 0.3015, 0.839], ["O", 0.2149, 0.4141, 0.2948], ["O", 0.6088, 0.5711, 0.9391], ["O", 0.2743, 0.1937, 0.2183], ["O", 0.9362, 0.9926, 0.6724], ["O", 0.8901, 0.2013, 0.0014], ["O", 0.3791, 0.3046, 0.3997], ["O", 0.066, 0.1591, 0.6122], ["Si", 0.8461, 0.934, 0.7496], ["Si", 0.6737, 0.497, 0.044], ["Si", 0.5454, 0.3365, 0.6516], ["O", 0.6342, 0.5974, 0.7164], ["O", 0.7778, 0.025, 0.8311], ["O", 0.4255, 0.5379, 0.3982], ["O", 0.6136, 0.7817, 0.8604], ["O", 0.8284, 0.9172, 0.3993], ["O", 0.3011, 0.9859, 0.0747], ["Si", 0.7711, 0.7202, 0.1265], ["Y", 0.089, 0.7444, 0.785], ["Si", 0.2546, 0.5519, 0.8198], ["Y", 0.9149, 0.3955, 0.0588], ["O", 0.8255, 0.7988, 0.0265], ["O", 0.4312, 0.7072, 0.0798], ["O", 0.6433, 0.7726, 0.1196], ["O", 0.9413, 0.9738, 0.0389], ["O", 0.6663, 0.3365, 0.7178], ["O", 0.877, 0.1305, 0.4924], ["O", 0.8646, 0.2157, 0.6906], ["O", 0.0807, 0.4211, 0.1052], ["O", 0.4313, 0.6842, 0.7101], ["O", 0.247, 0.5612, 0.1197], ["Si", 0.5684, 0.2091, 0.0659], ["Si", 0.0707, 0.6305, 0.3933], ["Si", 0.944, 0.8439, 0.9806], ["Y", 0.5359, 0.3771, 0.343], ["O", 0.1827, 0.8997, 0.4248], ["O", 0.4751, 0.468, 0.6342], ["O", 0.4789, 0.1211, 0.1162], ["O", 0.2649, 0.6864, 0.8805], ["O", 0.7794, 0.5797, 0.0918], ["O", 0.5814, 0.3109, 0.5227], ["O", 0.2518, 0.1069, 0.8062], ["Si", 0.8537, 0.7754, 0.3791], ["Si", 0.9871, 0.1043, 0.0164], ["O", 0.0772, 0.5914, 0.2608], ["O", 0.4783, 0.9032, 0.1945], ["Si", 0.9419, 0.124, 0.6214], ["Y", 0.7694, 0.2383, 0.8573], ["Y", 0.233, 0.753, 0.0846], ["Y", 0.4259, 0.796, 0.8531], ["O", 0.0487, 0.5185, 0.4759], ["O", 0.6477, 0.1362, 0.9795], ["O", 0.4923, 0.9397, 0.9781], ["O", 0.0595, 0.7705, 0.9943]]}, "run_times": ["r²SCAN and HSE06 on the channel's crystal in our DFT code (8 atoms): 46 s on 16 vCPUs (Intel Xeon).", "melt, quench and vibrations of the glass with PET-MAD, 6 runs (114 atoms): 1,018 to 1,078 s each on 4 vCPUs (Intel Xeon).", "r²SCAN relaxation of the glass in our DFT code, 6 runs (114 atoms): 362 to 572 s each on 16 vCPUs (AMD EPYC, Intel Xeon).", "levels of the glass in our DFT code, once with HSE06 and twice with dielectric-dependent PBE0, 6 runs (114 atoms): 192 to 746 s each on 16 vCPUs (AMD EPYC, Intel Xeon).", "melt and quench of the insulator on the channel with PET-MAD, 10 runs (234 atoms): 440 to 1,219 s each on 16 vCPUs (AMD EPYC, Intel Xeon).", "r²SCAN relaxation of the stack in our DFT code, 10 runs (234 atoms): 242 to 496 s each on 16 vCPUs (AMD EPYC, Intel Xeon)."]}